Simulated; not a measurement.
{"formula": "Ba3YBi2O9", "space_group": "P-3m1", "property": "relaxed structure and formation energy", "method": {"name": "r²SCAN", "program": "dft", "known_error": "On oxides and halides in our tests, it missed measured formation enthalpies by 0.07 eV per atom and volumes by 1% on average. Its competing phases and elements may have used any of our builds. Put on one zero, their energies agreed within 0.13 meV per atom in nine of ten, but about one magnetic run in fifty ended in another state."}, "notes": ["A learned potential took the relaxation's first steps, and DFT finished it. No distortion of lower symmetry was looked for, except any that an order of spins or orbitals brings, so the crystal may be unstable against one.", "The values with spin–orbit coupling rest on a further run, with no atom moved. All the others leave it out. In our tests on four compounds of Pb, formation energies lay 0.12 eV per atom below measured enthalpies on average without the coupling, and 0.03 below with it.", "The hull is built from a list of measured and predicted phases of these elements, in the same method. Most of those were relaxed by a learned potential and then loosely by DFT, which in a few left the potential's cell as it was.", "In our tests the cohesive energies of 22 transition metals missed by 0.4 eV per atom on average, and a compound carries its elements' errors in proportion.", "Without spin–orbit coupling, which lowers free atoms of Tl, Pb, Bi and Po, the cohesive energy is too high.", "The states at the Fermi level are averaged over about 0.1 eV.", "A label such as Ba1 counts that element's sites, in the structure's order.", "The formation energy is relative to bcc Ba, hcp Y (ferromagnetic in r²SCAN, unlike the real metal; the moments lower that metal by about 40 meV per Y atom), rhombohedral Bi and O₂ molecules.", "Our list of phases has no other structure of this formula, so none was compared."], "caution": "Some of these results are doubtful; see the notes after them.", "values": {"formation_energy_eV_per_atom": -2.417, "energy_above_hull_meV_per_atom": 31, "cohesive_energy_eV_per_atom": 5.11, "band_gap_eV": 0.0, "states_at_fermi_level_per_eV_per_atom": 0.13, "unenhanced_sommerfeld_coefficient_mJ_per_K2_per_mol_of_atoms": 0.31, "density_g_per_cm3": 7.25, "volume_Å3_per_atom": 16.23, "magnetic_order": "none", "formation_energy_with_spin_orbit_eV_per_atom": -2.354, "band_gap_with_spin_orbit_eV": 0.0, "states_at_fermi_level_with_spin_orbit_per_eV_per_atom": 0.13, "dimensions_of_bonding": 3, "is_polar": false, "nearest_neighbours_Å": {"Bi–O": 2.1, "Y–O": 2.21, "Ba–O": 3.05}, "neighbours": {"Ba1": "12 O at 3.06 Å [BaO₁₂ cuboctahedron]", "Ba2": "12 O (3 at 3.05, 6 at 3.06 and 3 at 3.07 Å) [BaO₁₂ cuboctahedron]", "Y": "6 O at 2.21 Å [YO₆ octahedron]", "Bi": "6 O (3 at 2.10 and 3 at 2.18 Å) [BiO₆ octahedron]", "O1": "2 Bi at 2.18 Å (180° apart) and 4 Ba (2 at 3.05 and 2 at 3.06 Å)", "O2": "1 Bi at 2.10 Å, 1 Y at 2.21 Å and 4 Ba (3 at 3.06 and 1 at 3.07 Å)"}, "shortest_distances_of_other_pairs_Å": {"Ba–Bi": 3.73, "Ba–Y": 3.75}, "lowest_mixture_of_other_formulas": [{"formula": "Ba2YBiO6", "space_group": "C2/m", "share_of_atoms": 0.583, "formation_energy_eV_per_atom": -2.674, "structure_is_by_analogy": true}, {"formula": "Ba10YBi9O30", "space_group": "P-1", "share_of_atoms": 0.417, "formation_energy_eV_per_atom": -2.13, "structure_is_by_analogy": true}], "energy_above_that_mixture_meV_per_atom": 31}, "structure": {"cell": {"a": 6.123, "c": 7.496}, "sites": [["Ba", "1a", 0, 0, 0], ["Ba", "2d", "1/3", "2/3", 0.3323], ["Y", "1b", 0, 0, 0.5], ["Bi", "2d", "1/3", "2/3", 0.8299], ["O", "3e", 0.5, 0, 0], ["O", "6i", 0.1701, 0.8299, 0.6709]], "relaxed_in": "r²SCAN", "before_relaxation": {"source": "a calculated one from the Alexandria database", "space_group": "P-3m1", "cell": {"a": 6.204, "c": 7.598}, "sites": [["Ba", "1a", 0, 0, 0], ["Ba", "2d", "1/3", "2/3", 0.332], ["Y", "1b", 0, 0, 0.5], ["Bi", "2d", "1/3", "2/3", 0.8292], ["O", "3e", 0.5, 0, 0], ["O", "6i", 0.1694, 0.8306, 0.67]]}}, "notes_on_the_results": {"notes": ["Through its 12 O, Ba1 shares faces with 6 Ba, 2 Y and 6 Bi, and corners with 12 Ba. Through its 12 O, Ba2 shares faces with 6 Ba, 3 Y and 5 Bi, and corners with 12 Ba. Through its 6 O, Y shares faces with 8 Ba, and corners with 6 Bi. Through its 6 O, Bi shares faces with 8 Ba, and corners with 3 Y and 3 Bi (Bi–O–Bi 180°).", "No lower state came from starting with parallel spins.", "By the formula's charges, its Bi has a partly filled s shell, so in the real crystal those ions may split into two valences and open a gap. In our tests BaBiO₃, SrBiO₃ and BiO₂ were metals with one Bi site, but had gaps in lower forms with two."]}, "run_times": {"relaxation_and_ground_state": ["The learned potential PET-MAD, first guess at the structure, which DFT may not use (15 atoms): 13 s on 4 vCPUs (Intel Xeon).", "r²SCAN single point, 4 runs (15 atoms): from 8 s (100 k-points, light settings) to 17 s (100 k-points, spin-polarised, light settings) on 4 vCPUs (AMD EPYC), summing to 51 s.", "r²SCAN single point (15 atoms, 448 k-points): 9 s on 16 vCPUs (AMD EPYC).", "r²SCAN relaxation (15 atoms, 144 k-points, 5 steps): 9 s on 16 vCPUs (AMD EPYC).", "r²SCAN single point with band energies (15 atoms, 243 k-points, bands at 117 k-points): 11 s on 16 vCPUs (AMD EPYC).", "r²SCAN single point with density of states (15 atoms, 100 k-points, 800-point k-mesh for the density of states): 13 s on 16 vCPUs (AMD EPYC).", "r²SCAN+SOC single point with density of states (15 atoms, 100 k-points, 800-point k-mesh for the density of states): 25 s on 16 vCPUs (AMD EPYC).", "Together these used 22 vCPU-minutes."]}}